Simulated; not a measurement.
{"formula": "AgNi(SO4)2", "space_group": "C2/m", "property": "band gap and magnetic moments under pressure", "method": {"name": "r²SCAN+U (U = 2.4 eV on Ni), from cells of slightly less and more volume with the shape and atoms relaxed, at 0 K", "program": "dft", "known_error": "In our tests of r²SCAN on nine mostly stiff crystals without moments, the gap's dE/d ln V was on average 1.0 eV from the measured one and its dE/dP 7 meV per GPa, though a soft crystal's error per GPa can be many times that, and those tests say nothing of a magnet's slopes."}, "notes": ["The remaining notes are on the crystal's structure and ground state.", "r²SCAN+U can choose the wrong magnetic order, or give one to a crystal that really has none."], "caution": "Some of these results are doubtful; see the notes after them.", "values": {"gap_slope_with_pressure_meV_per_GPa": 3.3, "gap_slope_with_log_volume_eV": -0.2, "least_direct_gap_slope_with_log_volume_eV": 0.18, "log_moment_slope_with_log_volume": -0.06, "hydrostatic_bulk_modulus_GPa": 61.1}, "structure": {"cell": {"a": 8.042, "b": 5.249, "c": 6.852, "beta": 93.12}, "sites": [["Ag", "2a", 0, 0, 0], ["Ni", "2c", 0, 0, 0.5], ["S", "4i", 0.3484, 0, 0.272], ["O", "4i", 0.2405, 0, 0.4352], ["O", "4i", 0.2583, 0, 0.0776], ["O", "8j", 0.0428, 0.2691, 0.7188]], "relaxed_in": "r²SCAN+U (U = 2.4 eV on Ni)", "starting_structure": "a calculated one, made by putting other elements into a structure from the Materials Project or the Crystallography Open Database and relaxing it with the learned potential PET-OMat"}, "ground_state": {"method": "r²SCAN+U", "program": "dft", "energy_above_hull_meV_per_atom": 7, "band_gap_eV": 0.16, "magnetic_order": "antiferromagnetic"}, "notes_on_the_results": {"notes": ["With 1% less and more volume (steps of 0.01 in ln V), and the shape and atoms relaxed, in the same magnetic order, the pressure changes by +0.63 and −0.60 GPa, which is a bulk modulus of 61.1 GPa. Each 1% of volume changes a by 0.47%, b by 0.07% and c by 0.47%, and the angles too.", "The r²SCAN+U gap changes by +1 meV when squeezed and by −3 meV when stretched, so dE/d ln V is −0.20 eV and dE/dP is 3.3 meV per GPa. The two sides differ, so that slope is rough.", "The least direct gap changes by −3 meV when squeezed and by +1 meV when stretched, so its dE/d ln V is 0.18 eV and its dE/dP is −3.0 meV per GPa. The two sides differ, so that slope is rough.", "The integral of the spin density's size, which is 0.24 μB per atom, changes by +0.06% when squeezed and by −0.07% when stretched, so d ln m/d ln V is −0.06.", "Its elastic constants didn't settle whether the structure is mechanically stable, and these results are for it with its symmetry kept.", "A slope of under 1 eV in the volume is within the method's error, so even its sign is unsure.", "The remaining notes are on the crystal's structure and ground state.", "The crystal lies 7 meV per atom above another structure of this formula, one from our own calculations in space group P-1.", "The crystal has moments on Ag, which has no U, and in our tests on such compounds so narrow a gap in r²SCAN+U was typically a seventh of HSE06's."]}, "run_times": {"this_property": ["r²SCAN+U relaxation in a fixed cell, 7 runs (24 atoms, 144 k-points, spin-polarised): from 25 s (1 step) to 62 s (6 steps) on 16 vCPUs (AMD EPYC), summing to 4.8 min.", "r²SCAN+U single point with band energies, 3 runs (24 atoms, 144 k-points, bands at 154 k-points, spin-polarised): 46 to 66 s each on 16 vCPUs (AMD EPYC), summing to 2.7 min.", "Together these used 2.0 vCPU-hours."]}}